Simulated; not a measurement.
{"subject": "A step of wet etching: the Si–H bond of Si(SiH₃)₂F–H, attacked in water by ClO⁻, as an oxidant, with 3 further water molecules", "context": "The cluster is a free molecule that stands for one site of silicon, with no lattice to hold it. The etchant is met in alkaline hypochlorite. Clusters and etchants are crossed systematically, so this needn't be a workable etch, and one step's rate isn't a film's etch rate.", "cluster_smiles": "F[Si:1]([SiH3])([SiH3])[H:2]", "etchant_smiles": "[O-:3][Cl:4]", "numbered_atoms": "1 is the centre, 2 leaves it, and 3 or an atom like it attacks, and parts from 4. Protons on N, O, S and halogens are free to move, so the names are of the starting forms.", "total_charge": -1, "method": {"search": "A learned potential (OrbMol-v2), with a correction for the solvent that we fitted to DFT, searched at random for the complexes, intermediates and saddles, with protons passing directly or by way of the other molecules. It kept only paths on which the named etchant breaks the named bond, though a water may bind the centre too, and which leave the cluster's other bonds whole. So an attack by another of the molecules, on another bond or on a capping group may be faster. Most of that search ran on a quicker network that we taught to copy the potential, which then refined the lowest. All structures are closed shells, so no path by way of radicals, or of the solid's own electrons and holes, was searched.", "structures_and_vibrations": "B3LYP-D4 in PySCF, in a C-PCM continuum of water with SMD's radii (but at least 2 Å for metals), then converged the lowest candidates, followed each saddle downhill to both its ends by relaxations in short steps, and gave the vibrations, by differences of its forces. Its basis is def2-SVP on H to F, and def2-TZVP on heavier atoms without the main groups' f functions, with diffuse functions on N, chalcogens and halogens. Every structure, vibration and energy here is from DFT or beyond. ", "energies": "Final energies are single points by PySCF, in the def2-TZVPD basis with density fitting, in SMD's continuum of water at 25 °C, with SMD18's radii for Br and I and at least 2 Å for each metal. Elements past Kr have def2's scalar-relativistic core potentials, and there is no other relativity, no spin–orbit coupling and no counterpoise correction. The second continuum is C-PCM, with 1.2 times the van der Waals radii (1.32 Å for H, and at least 2.4 Å for metals) and no surface tensions. The values in a vacuum are on the same structures. There most ions with two or more negative charges don't bind their last electrons, which only the basis holds in. CCSD(T) is a composite estimate of its basis limit in a vacuum, with ωB97M-V's solvation energy added: Hartree–Fock in quadruple zeta, MP2's correlation extrapolated from triple and quadruple zeta (both by PySCF), and Psi4's DLPNO-CCSD(T) less its local MP2 in triple zeta, with its normal cut-offs, but for a tight one on pairs and looser ones on triples. The bases are jun-cc-pV(n+d)Z for H, B to F and Al to Cl, cc-pwCVnZ for the d block, and aug-cc-pwCVnZ less its highest diffuse shell for the heavier p block, with core potentials from Cu on. The d block's outer cores and the heavier p block's d shells are correlated, and other cores are frozen. On 14 small reactions of ours, the local approximation was 0.014 eV (0.6% of their mean size) from canonical CCSD(T) on average, and at most 0.04 eV (3%), and bound every complex a little too weakly.", "charges_and_bond_orders": "Charges, Wiberg's bond orders (both in intrinsic atomic orbitals) and frontier levels are ωB97M-V's in SMD. Atoms are numbered by their lines in that point's own structure, and angles are in degrees.", "free_energies": "A free energy adds to each method's energy the zero-point and thermal terms of a rigid rotor and harmonic oscillator, with Grimme's free-rotor entropy for soft modes, at 1 mol/L. Each state is the lowest arrangement that was found for it, with no symmetry number or entropy of conformers, so values are for one bond. Changes of conformer and of hydrogen bonds, the moves of protons away from an intermediate's centre or within the reactants' and products' complexes, and a metal's uptake of water are all taken to be fast.", "barriers_and_rates": "The barrier is the largest rise in free energy along the path, from the separate reactants, their complex, or any intermediate that is reached before that rise's top. B3LYP-D4, with estimated thermal terms, judges which minima off the path are so reached. But where such a minimum seemed deep enough to raise the barrier, and its way in lay within about 30 kJ/mol of that top, ωB97M-V at 25 °C settles it for all methods. Every method's barrier is along the path that is lowest by ωB97M-V, which needn't be its own lowest. Rates are Eyring's, with no tunnelling or recrossing. The continuum is that of pure water at 25 °C at every temperature, which is a rough stand-in for a hot or concentrated bath, and its own entropy is counted in the energy. Bringing molecules together costs a gas's entropy here, so a barrier from the separate reactants probably grows too fast with temperature, by roughly 15 kJ/mol in 100 K, and these rates give no reliable activation energy."}, "known_errors": "These calculations missed their check against measurements, in every method. On 31 measured rates of molecules in water, ωB97M-V's barriers are 13 kJ/mol (17%) off on average, which is over a hundredfold in rate. It orders 49 of 53 clearly different pairs of molecules' rates rightly, but its differences are about as far off as the measured ones are large. Against 19 etch rates of Si, Ge and their compounds, each taken as one site's barrier, it's 27 kJ/mol (30%) off, and orders only 16 of 21 clear pairs rightly, so it doesn't predict selectivities. Its 22 activation energies are 30 kJ/mol (51%) too low on average. No molecule tested an oxidation, fluoride's attack on Si, or any bond of Si or Ge but Si–O, and nothing tested HfO₂, ZrO₂, a low-k film or any III–V compound but AlN. For Si–Si and Si–H bonds, ωB97M-V's barriers are 4 kJ/mol (5%) off on average against five etch rates of silicon, in baths with no oxidant. The products' complex is the lowest oxidised form that was found, which may lie further steps beyond the last saddle. The search sought only the transfer of the oxidant's O, and not of its Cl, which may be much faster. In our own tests, three new searches in place of the one, with an earlier and less thorough way of following them up, moved 102 barriers by 4 kJ/mol (6%) on average, 13 of them by over 10, and by at most 26. Converging and vibrating the structures again in a triple-zeta basis on every atom moved 21 smaller cases' barriers by 1.2 kJ/mol (1.4%) on average, and by at most 4. The forces leave out the grid's response. Adding it, on a finer grid, moved 34 structures' free energies by 0.3 kJ/mol on average (0.4% of a typical barrier), and by at most 3.", "separate_reactants": {"about": "The zero of every level is the cluster alone at 1 mol/L, and the etchant together with its waters at 1 mol/L, each in the continuum.", "cluster": {"centre": "Si2", "centre's_charge": 0.74, "centre's_neighbours": [{"atoms": "Si2–H5", "group": "H, which leaves", "length_ang": 1.486, "bond_order": 0.92, "charge": -0.14}, {"atoms": "Si2–F1", "group": "F", "length_ang": 1.648, "bond_order": 0.59, "charge": -0.6, "hydrogen_bonds_accepted": 0, "angle_from_the_leaving_atom": 106}, {"atoms": "Si2–Si3", "group": "SiH₃", "length_ang": 2.352, "bond_order": 0.97, "charge": 0.37, "angle_from_the_leaving_atom": 111}, {"atoms": "Si2–Si4", "group": "SiH₃", "length_ang": 2.352, "bond_order": 0.97, "charge": 0.37, "angle_from_the_leaving_atom": 110}], "highest_filled_eV": -9.706, "lowest_empty_eV": 0.716}, "etchant_with_its_waters": {"molecules": "OCl⁻ + 3 H₂O", "highest_filled_eV": -9.177, "imaginary_modes_counted_as_real_per_cm": ["35i"]}}, "mechanism": "oxidation in several steps", "lowest_path_found": [{"point": "the reactants' complex", "molecules": "Si₃H₇F + OCl⁻ + 3 H₂O", "free_energy_at_25_C_kJ_per_mol": {"ωB97M-V": 20.8, "PBE0-D3(BJ)": 24.2, "r²SCAN-D4": 22.3, "LC-ωPBE-D3(BJ)": 22.9, "CCSD(T)": 28.7, "ωB97M-V in C-PCM": 21.1}, "energy_without_thermal_terms_by_ωB97M-V_kJ_per_mol": -38.7, "centre": "Si2", "centre's_charge": 0.72, "centre's_neighbours": [{"atoms": "Si2–H5", "group": "H, which leaves", "length_ang": 1.481, "bond_order": 0.92, "charge": -0.15}, {"atoms": "Si2–F1", "group": "F", "length_ang": 1.681, "bond_order": 0.53, "charge": -0.63, "hydrogen_bonds_accepted": 0, "angle_from_the_leaving_atom": 100}, {"atoms": "Si2–Si3", "group": "SiH₃", "length_ang": 2.346, "bond_order": 0.97, "charge": 0.36, "angle_from_the_leaving_atom": 115}, {"atoms": "Si2–Si4", "group": "SiH₃", "length_ang": 2.345, "bond_order": 0.97, "charge": 0.38, "angle_from_the_leaving_atom": 115}], "imaginary_modes_counted_as_real_per_cm": ["4i"]}, {"point": "held point 1", "what": "No lower saddle was found for this part, in which Si2–O6 forms. In its place this is the structure relaxed with Si2–O6 held apart, from which DFT falls to the bonded side when it's let go.", "force_left_on_that_bond_eV_per_ang": 0.12, "free_energy_at_25_C_kJ_per_mol": {"ωB97M-V": 38.6, "PBE0-D3(BJ)": 40.6, "r²SCAN-D4": 36.6, "LC-ωPBE-D3(BJ)": 42.4, "CCSD(T)": 43.1, "ωB97M-V in C-PCM": 38.1}, "energy_without_thermal_terms_by_ωB97M-V_kJ_per_mol": -24.4, "centre": "Si2", "centre's_charge": 0.74, "centre's_neighbours": [{"atoms": "Si2–H5", "group": "H, which leaves", "length_ang": 1.49, "bond_order": 0.91, "charge": -0.15}, {"atoms": "Si2–F1", "group": "F", "length_ang": 1.646, "bond_order": 0.6, "charge": -0.6, "hydrogen_bonds_accepted": 0, "angle_from_the_leaving_atom": 104}, {"atoms": "Si2–Si3", "group": "SiH₃", "length_ang": 2.355, "bond_order": 0.97, "charge": 0.37, "angle_from_the_leaving_atom": 111}, {"atoms": "Si2–Si4", "group": "SiH₃", "length_ang": 2.354, "bond_order": 0.97, "charge": 0.37, "angle_from_the_leaving_atom": 109}, {"atoms": "Si2–O6", "group": "O(Cl)", "length_ang": 3.366, "bond_order": 0, "charge": -0.77, "hydrogen_bonds_accepted": 2, "angle_from_the_leaving_atom": 173}]}, {"point": "intermediate 1", "what": "an adduct", "molecules": "Si₃H₇OClF⁻ + 3 H₂O", "free_energy_at_25_C_kJ_per_mol": {"ωB97M-V": -4.5, "PBE0-D3(BJ)": 2.4, "r²SCAN-D4": -2.8, "LC-ωPBE-D3(BJ)": 1.4, "CCSD(T)": 2.9, "ωB97M-V in C-PCM": -6.4}, "energy_without_thermal_terms_by_ωB97M-V_kJ_per_mol": -74.0, "centre": "Si2", "centre's_charge": 0.75, "centre's_neighbours": [{"atoms": "Si2–H5", "group": "H, which leaves", "length_ang": 1.487, "bond_order": 0.9, "charge": -0.17}, {"atoms": "Si2–F1", "group": "F", "length_ang": 1.764, "bond_order": 0.42, "charge": -0.67, "hydrogen_bonds_accepted": 0, "angle_from_the_leaving_atom": 92}, {"atoms": "Si2–Si3", "group": "SiH₃", "length_ang": 2.364, "bond_order": 0.93, "charge": 0.33, "angle_from_the_leaving_atom": 122}, {"atoms": "Si2–Si4", "group": "SiH₃", "length_ang": 2.355, "bond_order": 0.95, "charge": 0.33, "angle_from_the_leaving_atom": 119}, {"atoms": "Si2–O6", "group": "O(Cl)", "length_ang": 1.941, "bond_order": 0.39, "charge": -0.7, "hydrogen_bonds_accepted": 2, "angle_from_the_leaving_atom": 88}]}, {"point": "saddle 1", "what": "Between the two ends of its descents, H5–O6 forms, Si2–H5 breaks and O6–Cl7 breaks.", "unstable_mode_per_cm": "431i", "that_mode_mostly_changes": ["H5–O6", "O6–Cl7"], "free_energy_at_25_C_kJ_per_mol": {"ωB97M-V": 54.2, "PBE0-D3(BJ)": 39.6, "r²SCAN-D4": 11.4, "LC-ωPBE-D3(BJ)": 77.2, "CCSD(T)": 49.2, "ωB97M-V in C-PCM": 51.0}, "energy_without_thermal_terms_by_ωB97M-V_kJ_per_mol": -11.0, "centre": "Si2", "centre's_charge": 0.88, "centre's_neighbours": [{"atoms": "Si2–H5", "group": "H, which leaves", "length_ang": 1.602, "bond_order": 0.56, "charge": -0.17}, {"atoms": "Si2–F1", "group": "F", "length_ang": 1.708, "bond_order": 0.47, "charge": -0.62, "hydrogen_bonds_accepted": 1, "angle_from_the_leaving_atom": 162}, {"atoms": "Si2–Si3", "group": "SiH₃", "length_ang": 2.351, "bond_order": 0.93, "charge": 0.33, "angle_from_the_leaving_atom": 93}, {"atoms": "Si2–Si4", "group": "SiH₃", "length_ang": 2.357, "bond_order": 0.93, "charge": 0.3, "angle_from_the_leaving_atom": 90}, {"atoms": "Si2–O6", "group": "O(Cl)", "length_ang": 1.728, "bond_order": 0.62, "charge": -0.65, "hydrogen_bonds_accepted": 1, "angle_from_the_leaving_atom": 65}], "other_changing_bonds": [{"atoms": "H5–O6", "length_ang": 1.804, "bond_order": 0.16}, {"atoms": "O6–Cl7", "length_ang": 1.933, "bond_order": 0.76}]}, {"point": "the products' complex", "molecules": "Si₃H₇OF + Cl⁻ + 3 H₂O", "free_energy_at_25_C_kJ_per_mol": {"ωB97M-V": -399.4, "PBE0-D3(BJ)": -389.5, "r²SCAN-D4": -393.4, "LC-ωPBE-D3(BJ)": -396.1, "CCSD(T)": -397.3, "ωB97M-V in C-PCM": -405.7}, "energy_without_thermal_terms_by_ωB97M-V_kJ_per_mol": -481.1, "centre": "Si2", "centre's_charge": 1.09, "centre's_neighbours": [{"atoms": "Si2–H5", "group": "H(O), which leaves", "length_ang": 2.308, "bond_order": 0, "charge": 0.39}, {"atoms": "Si2–F1", "group": "F", "length_ang": 1.659, "bond_order": 0.56, "charge": -0.61, "hydrogen_bonds_accepted": 0}, {"atoms": "Si2–Si3", "group": "SiH₃", "length_ang": 2.359, "bond_order": 0.93, "charge": 0.33}, {"atoms": "Si2–Si4", "group": "SiH₃", "length_ang": 2.354, "bond_order": 0.94, "charge": 0.34}, {"atoms": "Si2–O6", "group": "OH", "length_ang": 1.646, "bond_order": 0.8, "charge": -0.9, "hydrogen_bonds_accepted": 1}]}], "barrier": {"at_25_C_kJ_per_mol": {"ωB97M-V": 58.7, "PBE0-D3(BJ)": 40.6, "r²SCAN-D4": 36.6, "LC-ωPBE-D3(BJ)": 77.2, "CCSD(T)": 49.2, "ωB97M-V in C-PCM": 57.4}, "range_over_the_methods_kJ_per_mol": 40.6, "that_range_as_percent_of_ωB97M-V's_barrier": 69, "by_ωB97M-V_it_runs": "from intermediate 1 to saddle 1", "its_parts_by_ωB97M-V_kJ_per_mol": {"energy_in_a_vacuum": 66.7, "the_continuum": -3.7, "zero_point_energy": -6.5, "thermal_enthalpy": -1.0, "minus_T_times_entropy": 3.3}, "the_same_rise_by_the_structures'_B3LYP-D4_kJ_per_mol": 34.0}, "rates": [{"celsius": 25, "barrier_by_ωB97M-V_kJ_per_mol": 58.7, "log10_of_the_rate_per_second_with_1_mol_per_L_of_etchant": {"ωB97M-V": 2.5, "PBE0-D3(BJ)": 5.7, "r²SCAN-D4": 6.4, "LC-ωPBE-D3(BJ)": -0.7, "CCSD(T)": 4.2, "ωB97M-V in C-PCM": 2.7}, "log10_of_the_dilute_rate_constant_from_the_separate_reactants_by_ωB97M-V_L_per_mol_s": 3.3}, {"celsius": 80, "barrier_by_ωB97M-V_kJ_per_mol": 65.0, "log10_of_the_rate_per_second_with_1_mol_per_L_of_etchant": {"ωB97M-V": 3.3, "PBE0-D3(BJ)": 5.3, "r²SCAN-D4": 5.9, "LC-ωPBE-D3(BJ)": -0.2, "CCSD(T)": 4.0, "ωB97M-V in C-PCM": 3.7}}], "net_reaction": {"about": "That bond's reaction with the neutral reagent, between separate molecules in the continuum with no explicit water, each at 1 mol/L but for water, which is pure. The path's own products may differ from these, as by taking up water. Against eight measured equilibria, ωB97M-V's net reactions are 28 kJ/mol (109%) too favourable for the four in which HF replaces a borate's OH, and 6 (47%) off on average for the rest.", "smiles": "F[SiH]([SiH3])[SiH3] + OCl >> Cl + O[Si](F)([SiH3])[SiH3]", "free_energy_at_25_C_kJ_per_mol": {"ωB97M-V": -347.8, "PBE0-D3(BJ)": -341.9, "r²SCAN-D4": -347.2, "LC-ωPBE-D3(BJ)": -352.1, "CCSD(T)": -352.9, "ωB97M-V in C-PCM": -348.2}, "energy_without_thermal_terms_by_ωB97M-V_kJ_per_mol": -355.6}, "other_saddles_or_held_points": {"about": "These are the structures' own B3LYP-D4 energies, with no thermal terms, above the reactants' complex. None is on the paths above.", "list": [{"between": ["an adduct", "an adduct"], "is_a_saddle": true, "energy_kJ_per_mol": 5.0, "changing_bonds_ang": ["Si–O 2.04", "O–H 1.23", "O–H 1.19"]}, {"between": ["the reactants' complex", "an adduct"], "is_a_saddle": true, "energy_kJ_per_mol": 6.3, "changing_bonds_ang": ["Si–O 2.05", "O–H 1.23", "O–H 1.19"]}, {"between": ["the reactants' complex", "an adduct"], "is_a_saddle": false, "energy_kJ_per_mol": 10.8, "changing_bonds_ang": ["Si–O 3.37"]}]}, "starts_in_the_search": 8886, "series": ["Si–H, with F or SiH₃ on the centre, in which what changes is the number of SiH₃ groups on the centre", "MF–H with two M′H₃ groups, in which what changes is the elements M and M′", "Si(SiH₃)₂F–H with each etchant"], "structures_ang": {"the separate cluster": ["F -0.343 1.756 -1.430", "Si 0.253 0.349 -0.811", "Si -1.535 -1.158 -0.560", "Si 1.355 0.847 1.206", "H 1.220 -0.153 -1.822", "H -0.989 -2.445 -0.057", "H -2.519 -0.628 0.420", "H -2.216 -1.387 -1.861", "H 1.949 -0.410 1.734", "H 0.391 1.387 2.200", "H 2.435 1.843 0.982"], "the reactants' complex": ["F 2.450 -1.588 1.734", "Si 1.419 -0.420 1.103", "Si -0.689 -1.442 1.230", "Si 1.781 1.433 2.495", "H 1.970 -0.285 -0.265", "O -0.782 0.482 -2.257", "Cl -0.666 1.719 -3.418", "O -3.355 -0.032 -1.759", "O 0.012 1.337 0.052", "O 0.817 -1.563 -2.855", "H -0.610 -2.747 1.944", "H -1.253 -1.694 -0.122", "H -1.639 -0.572 1.973", "H 0.488 1.983 2.979", "H 2.506 2.511 1.771", "H 2.594 1.059 3.686", "H -2.394 0.157 -1.955", "H -3.331 -0.759 -1.120", "H -0.779 1.657 0.512", "H -0.308 1.039 -0.865", "H 0.227 -0.784 -2.645", "H 1.542 -1.493 -2.217"], "held point 1": ["F 0.398 0.245 -3.043", "Si -0.767 -0.700 -2.366", "Si 0.192 -1.946 -0.612", "Si -2.603 0.628 -1.728", "H -1.187 -1.596 -3.480", "O 0.530 1.127 0.146", "Cl 0.263 2.686 -0.474", "O 1.811 -0.080 3.359", "O 2.980 0.710 0.913", "O -0.701 0.790 2.413", "H 0.022 -3.401 -0.884", "H 1.647 -1.666 -0.516", "H -0.469 -1.650 0.682", "H -2.551 1.019 -0.300", "H -2.689 1.845 -2.577", "H -3.835 -0.181 -1.945", "H 2.317 0.147 2.546", "H 0.891 0.179 3.127", "H 2.051 0.906 0.558", "H 3.284 -0.052 0.399", "H -0.277 0.944 1.505", "H -1.307 0.047 2.279"], "intermediate 1": ["F 0.061 3.301 -0.963", "Si 0.539 1.639 -0.611", "Si -1.335 1.439 0.815", "Si 0.304 1.040 -2.877", "H 1.873 2.073 -0.119", "O 0.981 -0.168 -0.057", "Cl 2.471 -0.775 -0.663", "O -0.770 -2.239 -0.576", "O -0.388 -3.140 2.077", "O 1.248 -0.889 2.606", "H -1.250 2.457 1.901", "H -1.546 0.117 1.462", "H -2.565 1.748 0.031", "H -1.015 1.524 -3.377", "H 1.339 1.691 -3.732", "H 0.364 -0.422 -3.145", "H -1.652 -1.863 -0.714", "H -0.183 -1.458 -0.439", "H 0.174 -2.391 2.371", "H -0.600 -2.906 1.147", "H 0.811 -0.235 3.173", "H 1.137 -0.544 1.689"], "saddle 1": ["F -0.567 0.005 -1.848", "Si 0.839 -0.129 -0.887", "Si 2.443 0.032 -2.599", "Si 0.561 1.840 0.380", "H 1.920 -0.661 0.170", "O 0.496 -1.692 -0.234", "Cl -1.043 -2.728 -0.778", "O -2.592 -0.176 2.131", "O -0.281 -1.645 2.432", "O -3.046 0.472 -0.547", "H 2.821 -1.324 -3.093", "H 1.999 0.821 -3.784", "H 3.683 0.669 -2.074", "H -0.016 1.550 1.722", "H -0.294 2.886 -0.251", "H 1.905 2.444 0.610", "H -2.441 0.664 2.590", "H -1.754 -0.685 2.261", "H 0.378 -1.141 2.933", "H 0.075 -1.679 1.515", "H -2.853 0.225 0.386", "H -2.233 0.252 -1.035"], "the products' complex": ["F -1.119 0.397 -2.939", "Si -0.421 0.527 -1.440", "Si -2.272 0.736 0.006", "Si 1.018 2.377 -1.669", "H 0.046 -1.610 -0.705", "O 0.437 -0.866 -1.253", "Cl 0.695 1.344 1.596", "O 0.033 -1.510 2.654", "O -0.564 -2.748 0.307", "O 2.804 -0.643 0.311", "H -2.225 -0.185 1.166", "H -2.408 2.136 0.480", "H -3.509 0.413 -0.766", "H 1.115 2.726 -3.118", "H 0.457 3.562 -0.972", "H 2.392 2.111 -1.182", "H 0.217 -0.582 2.363", "H -0.747 -1.438 3.225", "H -0.048 -3.568 0.259", "H -0.361 -2.363 1.200", "H 2.326 0.023 0.852", "H 2.135 -0.842 -0.374"]}, "run_times": ["search by a learned potential (OrbMol-v2) plus a model of solvation, 4 runs (11 to 22 atoms): 21 to 1,273 s each on 16 vCPUs (AMD EPYC, Intel Xeon).", "convergence of saddles, with the descents to their ends, by B3LYP-D4 in C-PCM water, in PySCF, 6 runs (22 atoms): 299 to 1,239 s each on 8 vCPUs (AMD EPYC, Intel Xeon).", "relaxation of the lowest candidates by B3LYP-D4 in C-PCM water, in PySCF, 3 runs (22 atoms): 282 to 343 s each on 8 vCPUs (AMD EPYC, Intel Xeon).", "vibrations by B3LYP-D4 in C-PCM water, in PySCF, 5 runs (22 atoms): 505 to 650 s each on 16 vCPUs (AMD EPYC, Intel Xeon).", "def2-TZVPD single points in PySCF, in four functionals in SMD water, and in ωB97M-V also in C-PCM and a vacuum, 12 runs (2 to 22 atoms): 9 to 875 s each on 4 vCPUs (AMD EPYC, Intel Xeon).", "relaxation of the lowest candidates by B3LYP-D4 in C-PCM water, in PySCF, 5 runs (2 to 12 atoms): 16 to 142 s each on 4 vCPUs (AMD EPYC, Intel Xeon).", "vibrations by B3LYP-D4 in C-PCM water, in PySCF, 5 runs (2 to 12 atoms): 7 to 212 s each on 4 vCPUs (AMD EPYC).", "search by a learned potential (OrbMol-v2) plus a model of solvation, 2 runs (2 to 3 atoms): 9 to 51 s each on 4 vCPUs (AMD EPYC)."]}